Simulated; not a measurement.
{"formula": "Pd6AuIn2", "space_group": "C2/m", "property": "Mössbauer parameters", "of": {"nucleus": "197Au"}, "method": {"name": "r²SCAN", "program": "dft", "known_error": "Those of linear gold(I) were 11 to 38% too small, and those of square-planar gold(III) up to 1.9 mm/s off, most of all where the measured one is near zero."}, "notes": ["Spin–orbit coupling is left out, which can move the gradients at and beside Au and In. In our tests it moved some heavy elements' by next to nothing, and Bi's in Bi₂Se₃ by over half."], "structure": {"cell": {"a": 7.564, "b": 4.681, "c": 8.311, "beta": 96.09}, "sites": [["Pd", "4i", 0.0041, 0, 0.3336], ["Pd", "4i", 0.3303, 0, 0.5525], ["Pd", "4i", 0.3308, 0, 0.8894], ["Au", "2a", 0, 0, 0], ["In", "4i", 0.3389, 0, 0.2299]], "relaxed_in": "r²SCAN", "starting_structure": "a calculated one from the Alexandria database"}, "values": {"sites": {"Au": {"isomer_shift_mm_per_s": null, "quadrupole_splitting_mm_per_s": -0.27, "Vzz_1e21_V_per_m2": -2.36, "asymmetry": 0.65, "Vzz_axis": "at 42° to its shortest bond (to Pd)"}}}, "ground_state": {"method": "r²SCAN", "program": "dft", "energy_above_hull_meV_per_atom": 50, "magnetic_order": "none"}, "notes_on_the_results": {"notes": ["The parameters are for atoms at rest. Velocities are for the γ ray of 77.3 keV. The splitting has the sign of eQVzz, for the ground level's tabulated quadrupole moment Q of +547 mb (Stone, IAEA, INDC(NDS)-0833, 2021).", "At Au the isomer shift comes out as +0.97 mm/s.", "By Löwdin's projections in the DFT code, Au's d orbitals hold 9.71 electrons, and dxy + dx²−y² − (dxz + dyz)/2 − dz² is 0.00, with z along the axis of Vzz. These counts move charge from anions to cations, so they compare only between sites with like neighbours, and to about 0.03 electron. A positive imbalance makes Vzz more positive, but uneven p orbitals, which aren't counted, often outweigh it.", "The isomer shift is against a source in Pt, from the density at the nucleus by a straight line that is fitted to the measured shifts of 12 sites. It misses those by nearly a fifth of their range, so the shift isn't given as a value."]}, "run_times": {"this_property": ["r²SCAN single point with electric field gradients (9 atoms, 2,888 k-points): 42 s on 16 vCPUs (Intel Xeon).", "r²SCAN single point with electric field gradients on a coarser k-mesh as a check (9 atoms, 1,296 k-points): 51 s on 4 vCPUs (Intel Xeon).", "r²SCAN single point (9 atoms, 605 k-points): 13 s on 16 vCPUs (AMD EPYC).", "Together these used 18 vCPU-minutes."]}}